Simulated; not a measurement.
{"formula": "Li2In", "space_group": "Cmcm", "property": "Seebeck coefficient against doping and temperature", "of": {"carriers": "holes"}, "method": {"name": "Boltzmann equation at a constant relaxation time, on HSE06's bands with spin–orbit coupling, as our own script fitted them to its levels and r²SCAN's", "program": "The DFT code and BoltzTraP2 26.3.1", "known_error": "In our tests on five undoped semimetals at 300 K, it had the wrong sign in two, and missed the measured coefficients by 8 to 79 μV/K, while it gave another, Fe₂VAl, a false gap of about 1 eV. In later tests with the DFT code on ScAs and WSi₂, whose bands overlap by over 1 eV, it had the right signs, and missed their small coefficients by up to 7 μV/K. Our only test on a doped crystal whose bands overlap by over 0.1 eV in r²SCAN was Cu₃SbSe₄, which is really a semiconductor, and there it missed measured coefficients by up to 370 μV/K."}, "notes": ["Each mass is that of one parabolic band with as many holes and the same conductivity or Seebeck coefficient. Those are of the holes alone, and count the undoped crystal's own among them.", "The values without an axis are for grains of all orientations side by side.", "While one sign of carrier conducts, the coefficient depends on how the relaxation time changes with energy, and not on its length. The second set of values has scattering in proportion to the density of states, which in doped crystals missed measurements by more, nearly always falling short, and sometimes had the wrong sign. Among undoped semimetals it had the measured sign in CoSi, NbP, NbAs, TaAs and ScAs, but on r²SCAN's bands not in Fe₂VAl.", "Doping only moves the Fermi level in the static crystal's bands, which is crude at 10²¹ per cm³. Phonon drag and polarons are left out, and whether the crystal can be so doped or so heated isn't calculated."], "caution": "Some of these results are doubtful; see the notes after them.", "structure": {"cell": {"a": 4.736, "b": 9.968, "c": 4.724}, "sites": [["Li", "4c", 0, 0.0895, 0.25], ["Li", "4c", 0, 0.7422, 0.25], ["In", "4c", 0, 0.4132, 0.25]], "relaxed_in": "r²SCAN", "starting_structure": "a calculated one from the Materials Project"}, "values": {"seebeck_coefficient_microvolt_per_K": null}, "ground_state": {"method": "r²SCAN", "program": "dft", "energy_above_hull_meV_per_atom": 0, "magnetic_order": "none"}, "notes_on_the_results": {"notes": ["The interpolation misses further points by about 18 meV and puts a band edge 64 meV beyond every calculated level, which is more than our check allows. So the figures are only a guide, and aren't counted as this crystal's values.", "The bands are r²SCAN's, corrected by a fit to HSE06's own levels at 71 k-points. Near the edges the fit misses a point that is left out of it by about 4 meV, on average.", "The bands have an overlap of 3.46 eV, against an overlap of 3.12 eV in r²SCAN with spin–orbit coupling. A narrow gap or an overlap can change much with the method, and these results with it.", "Within 0.3 eV of their top, the valence bands have maxima at a point near k = (0, 0.14, 0.5) (2 valleys), at a point near k = (0.24, 0.98, 0) (2 valleys, 0.08 eV lower) and at a point near k = (0.08, 0.85, 0) (4 valleys, 0.19 eV lower). Here k is in the reciprocal axes of the conventional cell. Valleys with a barrier of under 15 meV between them count as one.", "BoltzTraP2 interpolated the bands from 842 k-points that symmetry leaves distinct, and misses further points in and around the overlap by about 18 meV.", "If the real crystal has a gap, even HSE06 may leave it too narrow or closed, since the structure was relaxed without one, which can move the bonds that set it.", "The undoped crystal's own electrons and holes change the coefficient by 10 μV/K or more up to 10²⁰ per cm³ at 300 K, up to 10²¹ at 600 K and up to 10²¹ at 900 K, and the second set's often at heavier doping and lower temperature too. Those values hang on the overlap, and on giving electrons and holes the same relaxation time.", "The undoped values hang on the overlap, and the coefficient above all on the assumption that electrons and holes have the same relaxation time. At 300, 600 and 900 K the two sets disagree even in its sign, so the bands alone don't settle it.", "The highest power factor is sought among the dopings of 10¹⁷ to 10²¹ per cm³ that give the coefficient the carriers' own sign, and leave the Fermi level within 0.5 eV of the overlap. At 300, 600 and 900 K it is still rising at one of those limits. At 300, 600 and 900 K its coefficient is under 100 μV/K in size, so the carriers' own conduction of heat would leave a poor thermoelectric.", "The remaining notes are on the crystal's structure and ground state.", "Learned potentials relaxed some other structures of this formula and put them higher, and DFT didn't calculate them, so one may still be lower."]}, "run_times": {"this_property": ["r²SCAN+SOC single point with band energies, 8 runs (6 atoms, 432 k-points): from 4 s (bands at 9 k-points) to 34 s (bands at 287 k-points) on 16 vCPUs, summing to 2.4 min.", "Gaussian-process model of a hybrid's correction to the bands, 3 runs: 1 to 2 s each on 4 vCPUs (AMD EPYC), summing to 4 s.", "HSE06+SOC single point with band energies, 2 runs (6 atoms, 90 k-points, light settings): 29 s (bands at 20 k-points) and 73 s (bands at 27 k-points) on 16 vCPUs.", "BoltzTraP2, band interpolation and Boltzmann transport (6 atoms, 7 bands, 842 irreducible k-points): 41 s on 4 vCPUs (AMD EPYC).", "BoltzTraP2, band interpolation and search for valleys (6 atoms, 7 bands, 842 irreducible k-points): 34 s on 4 vCPUs (AMD EPYC).", "Together these used 71 vCPU-minutes."]}}